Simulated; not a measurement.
{"formula": "Ta2GaB", "space_group": "P6_3/mmc", "property": "relaxed structure and formation energy", "method": {"name": "r²SCAN", "program": "dft", "known_error": "On alloys and other crystals with few anions or none in our tests, it missed measured formation enthalpies by 0.05 eV per atom and volumes by 1.5% on average. Its competing phases and elements may have used any of our builds. Put on one zero, their energies agreed within 0.13 meV per atom in nine of ten, but about one magnetic run in fifty ended in another state."}, "notes": ["A learned potential took the relaxation's first steps, and DFT finished it. No distortion of lower symmetry was looked for, except any that an order of spins or orbitals brings, so the crystal may be unstable against one.", "The values with spin–orbit coupling rest on a further run, with no atom moved. All the others leave it out.", "The hull is built from a list of measured and predicted phases of these elements, in the same method. Most of those were relaxed by a learned potential and then loosely by DFT, which in a few left the potential's cell as it was.", "In our tests the cohesive energies of 22 transition metals missed by 0.4 eV per atom on average, and a compound carries its elements' errors in proportion.", "The states at the Fermi level are averaged over about 0.1 eV.", "Our list of phases has no other structure of this formula, so none was compared."], "structure": {"cell": {"a": 3.184, "c": 13.521}, "sites": [["Ta", "4f", "1/3", "2/3", 0.5925], ["Ga", "2c", "1/3", "2/3", 0.25], ["B", "2a", 0, 0, 0]], "relaxed_in": "r²SCAN", "before_relaxation": {"source": "a calculated one from the Open Quantum Materials Database", "space_group": "P6_3/mmc", "cell": {"a": 3.196, "c": 13.645}, "sites": [["Ta", "4f", "1/3", "2/3", 0.5921], ["Ga", "2c", "1/3", "2/3", 0.25], ["B", "2a", 0, 0, 0]]}}, "values": {"formation_energy_eV_per_atom": -0.545, "energy_above_hull_meV_per_atom": 72, "cohesive_energy_eV_per_atom": 6.78, "band_gap_eV": 0.0, "states_at_fermi_level_per_eV_per_atom": 0.21, "unenhanced_sommerfeld_coefficient_mJ_per_K2_per_mol_of_atoms": 0.5, "density_g_per_cm3": 12.38, "volume_Å3_per_atom": 14.84, "magnetic_order": "none", "formation_energy_with_spin_orbit_eV_per_atom": -0.55, "band_gap_with_spin_orbit_eV": 0.0, "states_at_fermi_level_with_spin_orbit_per_eV_per_atom": 0.22, "dimensions_of_bonding": 3, "is_polar": false, "nearest_neighbours_Å": {"Ta–B": 2.22, "Ta–Ga": 2.81}, "neighbours": {"Ta": "3 B at 2.22 Å, 3 Ga at 2.81 Å and 9 Ta (3 at 3.10 and 6 at 3.18 Å)", "Ga": "6 Ta at 2.81 Å and 6 Ga at 3.18 Å [anticuboctahedron]", "B": "6 Ta at 2.22 Å [BTa₆ octahedron]"}, "lowest_mixture_of_other_formulas": [{"formula": "Ta5Ga3B", "space_group": "P6_3/mcm", "share_of_atoms": 0.486, "formation_energy_eV_per_atom": -0.499, "structure_is_from": "the Materials Project"}, {"formula": "TaB", "space_group": "Cmcm", "share_of_atoms": 0.392, "formation_energy_eV_per_atom": -0.884, "structure_is_from": "the Materials Project"}, {"formula": "Ta5Ga13", "space_group": "Cmmm", "share_of_atoms": 0.122, "formation_energy_eV_per_atom": -0.232, "structure_is_by_analogy": true}], "energy_above_that_mixture_meV_per_atom": 72}, "notes_on_the_results": {"notes": ["The formation energy is relative to bcc Ta, α-Ga and α-rhombohedral B.", "No lower state came from starting with parallel spins.", "Its electrons could fill whole bands, but these overlap the next by at least 1.57 eV."]}, "run_times": {"relaxation_and_ground_state": ["The learned potential PET-MAD, first guess at the structure, which DFT may not use (8 atoms): 12 s on 4 vCPUs (AMD EPYC).", "r²SCAN single point, 5 runs (8 atoms): from 5 s (363 k-points, light settings) to 10 s (363 k-points, spin-polarised, light settings) on 4 vCPUs, summing to 42 s.", "r²SCAN relaxation (8 atoms, 432 k-points, 6 steps): 11 s on 4 vCPUs (Intel Xeon).", "r²SCAN relaxation (8 atoms, 1,024 k-points, 4 steps): 9 s on 16 vCPUs (AMD EPYC).", "r²SCAN single point with band energies (8 atoms, 432 k-points, bands at 164 k-points): 8 s on 4 vCPUs (AMD EPYC).", "r²SCAN single point with density of states (8 atoms, 243 k-points, 1,944-point k-mesh for the density of states): 10 s on 4 vCPUs (AMD EPYC).", "r²SCAN+SOC single point with density of states (8 atoms, 243 k-points, 1,944-point k-mesh for the density of states): 10 s on 16 vCPUs (AMD EPYC).", "Together these used 11 vCPU-minutes."]}}